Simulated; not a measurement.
{"formula": "TaVNiPt", "space_group": "Pmmm", "property": "relaxed structure and formation energy", "method": {"name": "r²SCAN", "program": "dft", "known_error": "On alloys and other crystals with few anions or none in our tests, it missed measured formation enthalpies by 0.05 eV per atom and volumes by 1.5% on average. Its competing phases and elements may have used any of our builds. Put on one zero, their energies agreed within 0.13 meV per atom in nine of ten, but about one magnetic run in fifty ended in another state."}, "notes": ["A learned potential took the relaxation's first steps, and DFT finished it. No distortion of lower symmetry was looked for, except any that an order of spins or orbitals brings, so the crystal may be unstable against one.", "The values with spin–orbit coupling rest on a further run, with no atom moved. All the others leave it out.", "The hull is built from a list of measured and predicted phases of these elements, in the same method. Most of those were relaxed by a learned potential and then loosely by DFT, which in a few left the potential's cell as it was.", "In our tests the cohesive energies of 22 transition metals missed by 0.4 eV per atom on average, and a compound carries its elements' errors in proportion.", "The states at the Fermi level are averaged over about 0.1 eV.", "Our list of phases has no other structure of this formula, so none was compared."], "structure": {"cell": {"a": 3.692, "b": 3.842, "c": 3.942}, "sites": [["Ta", "1a", 0, 0, 0], ["V", "1f", 0.5, 0.5, 0], ["Ni", "1d", 0.5, 0, 0.5], ["Pt", "1g", 0, 0.5, 0.5]], "relaxed_in": "r²SCAN", "before_relaxation": {"source": "a calculated one from the Alexandria database", "space_group": "Pmmm", "cell": {"a": 3.732, "b": 3.865, "c": 3.972}, "sites": [["Ta", "1a", 0, 0, 0], ["V", "1f", 0.5, 0.5, 0], ["Ni", "1d", 0.5, 0, 0.5], ["Pt", "1g", 0, 0.5, 0.5]]}}, "values": {"formation_energy_eV_per_atom": -0.438, "energy_above_hull_meV_per_atom": 71, "cohesive_energy_eV_per_atom": 6.18, "band_gap_eV": 0.0, "states_at_fermi_level_per_eV_per_atom": 0.68, "unenhanced_sommerfeld_coefficient_mJ_per_K2_per_mol_of_atoms": 1.59, "density_g_per_cm3": 14.42, "volume_Å3_per_atom": 13.98, "magnetic_order": "none", "formation_energy_with_spin_orbit_eV_per_atom": -0.445, "band_gap_with_spin_orbit_eV": 0.0, "states_at_fermi_level_with_spin_orbit_per_eV_per_atom": 0.69, "dimensions_of_bonding": 3, "is_polar": false, "nearest_neighbours_Å": {"Ni–Pt": 2.66, "Ta–V": 2.66}, "neighbours": {"Ta": "4 V at 2.66 Å, 4 Ni at 2.70 Å and 4 Pt at 2.75 Å [cuboctahedron]", "V": "4 Ta at 2.66 Å, 4 Pt at 2.70 Å and 4 Ni at 2.75 Å [cuboctahedron]", "Ni": "4 Pt at 2.66 Å, 4 Ta at 2.70 Å and 4 V at 2.75 Å [cuboctahedron]", "Pt": "4 Ni at 2.66 Å, 4 V at 2.70 Å and 4 Ta at 2.75 Å [cuboctahedron]"}, "shortest_distances_of_other_pairs_Å": {"Ta–Ta": 3.69, "V–V": 3.69, "Ni–Ni": 3.69, "Pt–Pt": 3.69}, "lowest_mixture_of_other_formulas": [{"formula": "TaNi2Pt", "space_group": "Pmn2_1", "share_of_atoms": 0.5, "formation_energy_eV_per_atom": -0.537, "structure_is_from": "our own calculations"}, {"formula": "V3Pt", "space_group": "Pm-3n", "share_of_atoms": 0.333, "formation_energy_eV_per_atom": -0.492, "structure_is_from": "the Materials Project"}, {"formula": "Ta3Pt", "space_group": "Pm-3n", "share_of_atoms": 0.167, "formation_energy_eV_per_atom": -0.46, "structure_is_by_analogy": true}], "energy_above_that_mixture_meV_per_atom": 71}, "notes_on_the_results": {"notes": ["The formation energy is relative to bcc Ta, bcc V, ferromagnetic fcc Ni and fcc Pt.", "No lower state came from starting with parallel or opposed spins."]}, "run_times": {"relaxation_and_ground_state": ["The learned potential PET-OMat, first guess at the structure, which DFT may not use (4 atoms): 7 s on 4 vCPUs (AMD EPYC).", "r²SCAN single point, 14 runs: from 7 s (4 atoms, 640 k-points, light settings) to 35 s (8 atoms, 320 k-points, spin-polarised, light settings) on 4 vCPUs (Intel Xeon), summing to 4.5 min.", "r²SCAN relaxation (4 atoms, 672 k-points, 5 steps): 23 s on 4 vCPUs (Intel Xeon).", "r²SCAN relaxation (4 atoms, 3,744 k-points, 5 steps): 17 s on 16 vCPUs (Intel Xeon).", "r²SCAN single point with band energies (4 atoms, 784 k-points, bands at 601 k-points): 21 s on 4 vCPUs (Intel Xeon).", "r²SCAN single point with density of states (4 atoms, 2,662 k-points): 34 s on 4 vCPUs (Intel Xeon).", "r²SCAN+SOC single point with density of states (4 atoms, 2,662 k-points): 76 s on 16 vCPUs (Intel Xeon).", "Together these used 48 vCPU-minutes."]}}